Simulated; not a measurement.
{"formula": "Bi2ZnS4", "space_group": "C2/m", "property": "elastic stiffness", "method": {"name": "r²SCAN, from the stresses under strains of about 1% with the atoms relaxed, at 0 K", "program": "dft", "known_error": "In our tests of r²SCAN on semiconductors and insulators without moments, the bulk modulus was typically 6% from the measured one (167 crystals), and the shear modulus 4%, mostly too high (57)."}, "notes": ["The constants are the independent ones, in Voigt's notation, with x along a and y in the plane of a and b.", "The first three moduli are a polycrystal's, as Hill's means of Reuss's and Voigt's bounds, and they give the sound speeds and the Debye temperature. The hydrostatic bulk modulus is a single crystal's, in the limit of zero pressure. The minimum conductivity is Cahill's estimate of what vibrations alone would carry in the same solid fully disordered, at high temperature, and isn't the crystal's.", "An elastically stable crystal can still have unstable vibrations.", "The values leave out spin–orbit coupling.", "The remaining notes are on the crystal's structure and ground state.", "Without spin–orbit coupling, the gap in r²SCAN of a compound of Pb, Bi or Po can be far wider than the real one, as it is in PbTe and Bi₂Te₃.", "With spin–orbit coupling a gap in r²SCAN is usually too narrow, so it needn't be nearer the real one than the gap without."], "caution": "Some of these results are doubtful; see the notes after them.", "structure": {"cell": {"a": 12.78, "b": 3.99, "c": 14.508, "beta": 115.72}, "sites": [["Bi", "4i", 0.2229, 0, 0.3714], ["Bi", "4i", 0.3514, 0, 0.136], ["Zn", "2a", 0, 0, 0], ["Zn", "2c", 0, 0, 0.5], ["S", "4i", 0.0097, 0, 0.1622], ["S", "4i", 0.153, 0, 0.6661], ["S", "4i", 0.335, 0, 0.9515], ["S", "4i", 0.3935, 0, 0.5573]], "relaxed_in": "r²SCAN", "starting_structure": "a calculated one from the Open Quantum Materials Database"}, "values": {"bulk_modulus_GPa": 31.4, "shear_modulus_GPa": 11.7, "young_modulus_GPa": 31.3, "poisson_ratio": 0.33, "elastically_stable": true, "elastic_constants_GPa": {"C11": 54.5, "C12": 11.2, "C13": 26.5, "C22": 71.5, "C23": 21.8, "C33": 39.7, "C44": 2.6, "C55": 19.2, "C66": 27.4, "C15": -3.2, "C25": 0.4, "C35": -0.3, "C46": -4.1}, "density_g_per_cm3": 6.09, "hydrostatic_bulk_modulus_GPa": 31.1, "bulk_modulus_bounds_GPa": [31.1, 31.6], "shear_modulus_bounds_GPa": [6.5, 16.9], "universal_anisotropy_index": 8.0, "bulk_over_shear_modulus": 2.67, "young_moduli_along_x_y_z_GPa": [36.2, 59.2, 22.9], "linear_compressibilities_along_x_y_z_per_TPa": [9.91, 8.12, 14.1], "longitudinal_sound_speed_km_per_s": 2.78, "transverse_sound_speed_km_per_s": 1.39, "mean_sound_speed_km_per_s": 1.56, "debye_temperature_K": 161, "minimum_lattice_thermal_conductivity_W_per_m_K": 0.37}, "ground_state": {"method": "r²SCAN", "program": "dft", "energy_above_hull_meV_per_atom": 68, "magnetic_order": "none"}, "notes_on_the_results": {"notes": ["The crystal is so anisotropic that its polycrystal's shear modulus, and what follows from that, is only a rough guide."]}, "run_times": {"this_property": ["r²SCAN relaxation in a fixed cell for the elastic constants, 9 runs (14 atoms, 64 k-points): from 11 s to 35 s (both of those: 6 steps) on 16 vCPUs, summing to 2.9 min."]}}